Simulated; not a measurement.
{"formula": "Pd(IO3)2", "space_group": "Pbca", "property": "point defect", "of": {"defect": "interstitial Li"}, "method": {"name": "HSE06 supercell at one k-point, with the atoms held where r²SCAN+rVV10 left them after a search in PBEsol, and corrected for its size", "program": "VASP 6.6.1, with our DFT code for the band gap and the permittivities, and pydefect 0.10.1 for the correction"}, "notes": ["Charges from +1 to −1 were calculated, in a supercell of 144 atoms whose images lie 11.9 Å apart. There, at one mean-value k-point, away from Γ, VASP relaxed seven defect structures with PBEsol, and then, with r²SCAN+rVV10, the best at each charge that the defect held. A relaxation stops, often at its first step in the second functional, once it is predicted to gain under 4 meV more in the first or 8 meV in the second, and that gain is counted. One that runs out of steps may have up to 50 meV left. The size correction (after Kumagai and Oba) uses a static permittivity of 8.5 to 9.7 by axis.", "Only its likeliest places were calculated, so a lower one may have been missed. Only the nearest neighbours are listed, so longer bonds may be left out.", "In such a compound of Pd, HSE06's gap may be too wide as well as too narrow, and the levels' depths err with it.", "The remaining notes are on the crystal's structure and ground state.", "In our tests on compounds of Rh, Ir, Pd, Pt or Au with oxygen or a halogen, the gap in r²SCAN+rVV10 was typically 30 to 50% narrower than HSE06's, which may itself be too wide."], "structure": {"cell": {"a": 5.858, "b": 5.947, "c": 14.876}, "sites": [["Pd", "4a", 0, 0, 0], ["I", "8c", 0.0355, 0.076, 0.3482], ["O", "8c", 0.1178, 0.6764, 0.6054], ["O", "8c", 0.1849, -0.0138, 0.4495], ["O", "8c", 0.2429, 0.7216, 0.2853]], "relaxed_in": "r²SCAN+rVV10", "starting_structure": "a measured one from the Crystallography Open Database"}, "values": {"host_band_gap_eV": 2.85, "stable_charges": [1, 0], "further_charges_may_be_stable": true, "transition_levels": [{"charges": "+1/0", "above_valence_band_eV": 2.13, "below_conduction_band_eV": 0.73}]}, "ground_state": {"method": "r²SCAN+rVV10", "program": "our DFT code", "energy_above_hull_meV_per_atom": 7, "magnetic_order": "none"}, "notes_on_the_results": {"notes": ["VASP then ran HSE06 on three of the defect's structures and on the perfect cell, with the atoms held. Those are the states that were stable in r²SCAN or might become so, and the hybrid hasn't tested any other charge. The valence-band top is the perfect cell's highest level, moved by r²SCAN's step from its k-point to the true top, and the gap of 2.9 eV is HSE06's by our DFT code. These values leave out spin–orbit coupling, which narrows the ground state's gap by 0.04 eV.", "As the Fermi level rises through the gap, the defect's charge goes from +1 to 0. (+1/0) lies 2.13 eV above the valence-band top and 0.73 eV below the conduction-band bottom. No negative state was found to be stable in the gap (but no starting structure put a second electron into the first one's distortion).", "Counting from the valence-band top, the study from r²SCAN+rVV10's energies, in the same gap, has (+1/0) at 2.11 eV. That study's energy at a charge of 0 isn't plain r²SCAN's, whose self-interaction tends to spread a carrier. The trapped electron's energy is taken from its orbital, as calculated in the same structure without that carrier.", "At a charge of +1, it has 4 O at 1.99 to 2.07 Å. At a charge of 0, with one unpaired electron and 77% of the atoms' spin on one Pd, it has 4 O at 1.96 to 2.10 Å.", "With self-interaction taken out, the study in r²SCAN traps an electron 0.74 eV from the conduction-band bottom, at a charge of 0. Methods can differ by half an eV or more on such a carrier, even on one structure."], "on_the_method": {"known_error": "This sort of defect wasn't checked systematically, but donors' levels deeper than 0.1 eV were 0.3 eV from measured ones on average, and anion vacancies' 0.5 eV."}}, "run_times": {"this_property": ["Our DFT code, r²SCAN single point (36 atoms, 18 k-points): 19 s on 4 vCPUs (AMD EPYC).", "Our DFT code, r²SCAN single point (36 atoms, 80 k-points): 33 s on 16 vCPUs (Intel Xeon).", "Our DFT code, r²SCAN single point with band energies, 3 runs (36 atoms, 18 k-points): from 10 s (bands at 10 k-points) to 27 s (bands at 50 k-points) on 16 vCPUs, summing to 51 s.", "Our DFT code, HSE06 single point with band energies (36 atoms, 36 k-points, bands at 4 k-points): 7.5 min on 32 vCPUs (Intel Xeon).", "Our DFT code, r²SCAN single point with band energies (36 atoms, 36 k-points, bands at 4 k-points): 29 s on 16 vCPUs (Intel Xeon).", "Our DFT code, r²SCAN DFPT Γ-point phonons, permittivity and Born charges with their ground state (36 atoms, 32 k-points, further k-points of its own for the field's response): 3.0 min on 16 vCPUs (AMD EPYC).", "pydefect, finite-size charge corrections, 14 runs: 2 to 9 s each on 4 vCPUs (AMD EPYC), summing to 52 s.", "Its runs, timed or not, include those on the perfect crystal, and the semilocal search for the defect's structures."]}}